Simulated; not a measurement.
{"formula": "Zr2Si0.75Rh0.25", "space_group": "I4/mcm", "property": "random alloy", "of": {"alloy": "Zr2Si1-xRhx", "x": 0.25}, "method": {"name": "r²SCAN on a special quasirandom cell of 60 atoms, at 0 K and without the entropy of mixing", "program": "The DFT code, and icet 4.0 for the arrangement", "known_error": "We have no test on such alloys, and in our tests on eight alloys of two metals, the mixing energy missed the measured or fitted one by 17 meV per atom on average, and by 48 in Cu–Au."}, "notes": ["The distances are means over each shared site's 10 nearest atoms.", "The formation energy is relative to ω-Zr (lower in r²SCAN than its usual form), fcc Rh and diamond Si.", "Our list of phases has no other structure of this formula, so none was compared."], "caution": "Some of these results are doubtful; see the notes after them.", "structure": {"cell": {"a": 6.606, "c": 5.361}, "sites": [["Zr", "8h", 0.1589, 0.6589, 0], [{"Si": 0.75, "Rh": 0.25}, "4a", 0, 0, 0.25]], "relaxed_in": "r²SCAN", "starting_structure": "one between the relaxed Zr2Si and Zr2Rh, both begun in the structure of Zr2Si, which is a measured one from the Crystallography Open Database"}, "values": {"mixing_energy_meV_per_atom": 28.6, "interaction_parameter_eV_per_shared_site": 0.457, "formation_energy_eV_per_atom": -0.738, "net_spin_moment_μB_per_atom": 0.0, "density_g_per_cm3": 6.51, "volume_Å3_per_atom": 19.5, "volume_above_vegards_law_percent": -0.2, "mean_nearest_neighbour_distances_Å": {"Zr–Si": 2.82, "Zr–Rh": 2.83, "Si–Si": 2.68, "Si–Rh": 2.68, "Rh–Rh": 2.64}}, "ground_state": {"method": "r²SCAN", "program": "dft", "energy_above_hull_meV_per_atom": 29}, "notes_on_the_results": {"notes": ["The mixing energy takes the end members on the cell's own k-points, and would be 28.5 meV per atom with them on their usual meshes. In our tests on small cells of metals, the k-points left errors of up to 4 meV per atom in the mixing energy.", "Neither end member was found to have moments, and the cell was started with parallel spins on Rh. Another cell, which was started without spin, gave a mixing energy of 28.6 meV per atom, at x = 0.25. No other start was tried, so a lower state may exist.", "The cell ended with next to no moment.", "The structure is the supercell's average, in Zr2Si's symmetry, and the atoms lie up to 0.06 Å from its sites. A learned potential took the relaxation's first steps, and DFT finished it."]}, "run_times": {"this_property": ["r²SCAN single point, 23 runs: from 5 s (6 atoms, 96 k-points, spin-polarised) to 55 s (6 atoms, 256 k-points, spin-polarised, light settings) on 4 vCPUs, summing to 7.8 min.", "r²SCAN single point, 3 runs: from 26 s (6 atoms, 1,000 k-points) to 6.1 min (60 atoms, 100 k-points) on 16 vCPUs (AMD EPYC), summing to 11 min.", "r²SCAN relaxation, 5 runs (6 atoms): from 6 s (7×7×7 k-mesh, 5 steps) to 22 s (96 k-points, spin-polarised, 6 steps) on 4 vCPUs (AMD EPYC), summing to 66 s.", "r²SCAN relaxation, 4 runs: from 5 s (6 atoms, 768 k-points, 4 steps) to 12 min (60 atoms, 48 k-points, spin-polarised, 5 steps) on 16 vCPUs (AMD EPYC), summing to 27 min.", "r²SCAN single point with band energies, 2 runs (6 atoms, 360 k-points): 8 s (bands at 216 k-points) and 15 s (bands at 163 k-points) on 4 vCPUs.", "The learned potential PET-MAD, first guess at the structure, which DFT may not use (6 atoms): 9 s on 4 vCPUs (Intel Xeon).", "The learned potential PET-OMat, relaxations of the shaken end members, with the choice of their supercell (60 atoms): 15 s on 4 vCPUs (Intel Xeon).", "icet and the learned potential PET-OMat, search for a special quasirandom structure, and its relaxation to start DFT from (60 atoms): 17 s on 4 vCPUs (Intel Xeon).", "Together these used 11 vCPU-hours.", "Its runs, timed or not, include those on its pure end members."]}}